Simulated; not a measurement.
{"formula": "SrMg2N2", "space_group": "P-3m1", "property": "point defect", "of": {"defect": "Al on Mg's site"}, "method": {"name": "r²SCAN supercell at one k-point, searched from several starting structures in PBEsol, corrected for its size, and set against HSE06's band edges", "program": "VASP 6.6.1, with our DFT code for the band edges and the permittivity, and pydefect 0.10.1 for the correction", "known_error": "Twenty donors' levels were 0.15 eV from measured ones on average, but the seven deeper than 0.1 eV were 0.4 off and the worst 1.4; formation energies were 0.5 eV off for Schottky and Frenkel pairs, nearly all in halides, and a like calculation of neutral oxygen vacancies was 0.8 eV off."}, "notes": ["Charges from +1 to −1 were calculated, in a supercell of 60 atoms whose images lie 9.6 Å apart. There, at one mean-value k-point, away from Γ, VASP relaxed eight defect structures with PBEsol, and then, with r²SCAN, the best at each charge that the defect held. A relaxation stops, often at its first step in the second functional, once it is predicted to gain under 4 meV more in the first or 8 meV in the second, and that gain is counted. One that runs out of steps may have up to 50 meV left. The size correction (after Kumagai and Oba) uses a static permittivity of 14.4 to 19.1 by axis.", "Aligned by the mean electrostatic potential, HSE06's valence-band top lies 0.55 eV below r²SCAN's, and its conduction-band bottom 0.06 eV below r²SCAN's, whose gap is 2.41 eV with the supercell's settings. Unless it is said below, a deep level stays put while those edges move, so its depth changes by that edge's shift.", "The remaining notes are on the crystal's structure and ground state.", "The gap in r²SCAN is typically 20 to 30% too narrow, by our tests."], "caution": "Some of these results are doubtful; see the notes after them.", "values": {"host_band_gap_eV": 2.91, "stable_charges": [1, 0], "transition_levels": [{"charges": "+1/0", "above_valence_band_eV": 2.9, "below_conduction_band_eV": 0.01, "kind": "shallow donor"}], "formation_energy_with_fermi_level_at_valence_band_top_eV": {"+1": -1.31, "0": 1.59}, "formation_energy_with_fermi_level_in_mid_gap_eV": 0.15, "growth_for_these_energies": {"favours_the_defect": "most", "chemical_potentials_from_elements_at_0_K_eV": {"Al": -1.96, "Mg": -0.48}, "in_equilibrium_with": ["solid Mg₃N₂ from the Materials Project", "solid Sr₂N from the Materials Project", "solid SrMg₂Al₂N₄ from our own calculations"]}}, "structure": {"cell": {"a": 3.612, "c": 6.346}, "sites": [["Sr", "1a", 0, 0, 0], ["Mg", "2d", "1/3", "2/3", 0.3694], ["N", "2d", "1/3", "2/3", 0.7195]], "relaxed_in": "r²SCAN", "starting_structure": "a calculated one from the Materials Project"}, "ground_state": {"method": "r²SCAN", "program": "our DFT code", "energy_above_hull_meV_per_atom": 0, "magnetic_order": "none"}, "notes_on_the_results": {"notes": ["The level (+1/0) is shallow: no deeper state of its electron was found by a search that began in PBEsol, and a hydrogen-like model with a calculated band mass of 0.24 free-electron masses binds it by roughly 0.013 eV.", "At a charge of +1, it has 4 N at 1.99 Å, where Mg had 4 N at 2.16 to 2.22 Å.", "At a charge of −1 the extra electrons spread widely from each of the search's usual starting structures that settled in PBEsol, whose conduction band lies too low. So four distorted starting structures were relaxed again at a k-point where that band lies 0.12 eV higher. None gave a settled structure with those electrons localised in the gap. A DX centre isn't ruled out.", "N₂ is taken as no richer than at 1000 K and 1 bar, and all else is at 0 K. With the Fermi level less than 1.31 eV above the valence-band top its energy is below zero, so it would form until it had pushed the Fermi level back.", "Only the nearest neighbours are listed, so longer bonds may be left out. HSE06 often makes so wide a gap too narrow, by a few tenths of an eV or, in the widest, by over 2 eV, so levels may lie further from one edge or both than is given, and one just inside the true gap may be missed. The edges' error also passes into the formation energies of charged states, and of those with a shallow or localised carrier."]}, "run_times": {"this_property": ["Our DFT code, r²SCAN single point (5 atoms, 196 k-points): 7 s on 4 vCPUs (Intel Xeon).", "Our DFT code, HSE06 single point with band energies (5 atoms, 196 k-points, bands at 3 k-points): 18 s on 16 vCPUs (AMD EPYC).", "Our DFT code, r²SCAN single point with band energies (5 atoms, 288 k-points, bands at 4 k-points): 7 s on 4 vCPUs (Intel Xeon).", "Our DFT code, r²SCAN DFPT Γ-point phonons, permittivity and Born charges with their ground state (5 atoms, 243 k-points, further k-points of its own for the field's response): 26 s on 4 vCPUs (AMD EPYC).", "pydefect, finite-size charge corrections, 7 runs: 2 s each on 4 vCPUs (AMD EPYC), summing to 14 s.", "Its runs, timed or not, include those on the perfect crystal, and any on an element, but not those behind its hull of competing phases."]}}